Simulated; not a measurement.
{"material": "amorphous SiO₂/largely crystalline HfO₂ with an oxide layer of 75% W and 25% Y", "family": "dipole layers between amorphous silica and largely crystalline hafnia", "design": {"dopant": "Y", "codopant": "W", "share": 75}, "added_cations_1e14_per_cm2": {"W": 5.44, "Y": 1.81}, "method": "Learned potentials made this structure. NEP89 quenched the two films, and PET-MAD relaxed them, and then, with every mass set to 25 u, melted the middle of the stack at 5000 K, held it at 3200 K for 4.5 ps, cooled it to 1400 K in 9 ps and then to 100 K, and relaxed it. r²SCAN at 500 eV (PAW, Γ point, dipole correction) then relaxed it for up to 12 steps, towards 0.12 eV/Å. Atoms tagged 0 stayed where the potentials put them, and those tagged 2 moved as one body. The undoped stacks' and crystalline oxides' values were calculated beforehand in the DFT code, with the same PAW files. A threshold shift is the vacuum step of a blank, which is the same stack with a layer of HfO₂, less this stack's.", "check_against_measurements": "This method missed its check: for six elements, differences between mean shifts were 0.32 V off, where 0.25 was allowed and predicting no change gives 0.44. That supports a large change's direction, and not its size. The other quantities are unchecked. No measured shift was compared for W. Measured with Y alone, in other stacks: −0.14 V for 0.1 nm of its oxide, and −0.22 V for 0.7 nm (Zheng et al., IEEE Transactions on Electron Devices, 2022).", "limits": "There is no silicon channel, gate metal or fixed charge, and the layer was put at the interface by hand. The potentials have no explicit long-range electrostatics. PET-MAD's energies favour large dipoles more than r²SCAN's do, so it probably exaggerates differences between layers. The slab's free faces can set its gap. The melt's height is fixed by an assumed volume for each oxide, which the added thickness mostly repeats.", "note": "This is one small glass. Its step scatters from glass to glass by 0.6 to 1.2 V, depending on the layer, so only the mean of many is a prediction. A state's shares are as the DFT code divides it among the atoms, and another division would give other shares.", "zero_of_the_shifts": "The blank only adds HfO₂ to HfO₂, which should shift nothing, yet its vacuum step lies 0.26 ± 0.05 V from that of the stack with no layer, for an unknown cause. So the zero of these shifts is unsure by about that much, and those from the blank were mostly more negative than the measured ones. This layer's mean shift is negative from the blank and positive from the stack with no layer, so the calculation doesn't show which way it moves a threshold.", "threshold_shift_of_all_cells_V": {"mean": -0.235, "standard_error": 0.076, "cells": 127, "mean_from_the_stack_with_no_layer": 0.027}, "r2SCAN": {"vacuum_step_hafnia_less_silica_eV": -0.852, "slab_gap_eV": 3.272, "highest_filled_state_shares": {"Si": 0.02, "O": 0.95, "Hf": 0.0, "W": 0.01, "Y": 0.01}, "lowest_empty_state_shares": {"Si": 0.01, "O": 0.39, "Hf": 0.05, "W": 0.54, "Y": 0.01}, "threshold_shift_V": -0.675, "largest_force_left_eV_per_angstrom": 0.104, "dopants": {"W": {"effective_coordination_number": 4.66, "oxygen_bond_angstrom": 1.848, "share_of_its_oxygens_on_Si": 0.21, "share_of_its_oxygens_on_Hf": 0.52}, "Y": {"effective_coordination_number": 6.0, "oxygen_bond_angstrom": 2.321, "share_of_its_oxygens_on_Si": 0.33, "share_of_its_oxygens_on_Hf": 0.33}}, "Si_O_Si_bridges": 43, "oxygens_on_one_Si": 9, "O_O_bonds": 0}, "structure_from_the_learned_potentials": {"cell_angstrom": [10.5, 10.5, 30.0], "elements": "Si Si O O Si O Si O Si Si O O O O O O Si O O Si O O Si O O O O O Si O O O O Si O O Si Si O O Si O Si Si O O Si Si O O O O O O Si O O O O O O O Si O O Si O Si Si O O Si O O O Hf Hf O Hf Hf O Hf Hf O O O O O O Hf O O O O O O O O O Hf Hf O O O Hf Hf O O O Hf O O O O Hf O Hf O O Hf Hf O Hf Hf Hf Hf O O O O O Hf O Hf O O O O O Hf O O O Hf W W O O O W O O O O W O O O O Y O O W O O O O O W O Y O O", "tags": "10101111000111100010000110110000000110011110001110101001110001100001000111221222111212212211122122212112111212222121112212112121112222112121112211111111111111111111111111111", "positions_angstrom": [[10.499, 3.648, 11.798], [3.743, 7.962, 6.059], [7.575, 9.007, 11.895], [6.683, 7.696, 7.954], [0.41, 6.729, 11.964], [1.29, 8.076, 9.224], [6.105, 1.622, 11.875], [2.709, 5.644, 9.148], [7.82, 4.75, 7.112], [2.595, 2.684, 7.389], [5.491, 1.182, 6.226], [1.064, 2.426, 12.382], [5.895, 3.236, 12.109], [2.803, 2.037, 14.525], [4.936, 1.083, 10.83], [7.615, 5.301, 8.631], [2.109, 6.927, 8.369], [10.08, 1.79, 8.225], [6.402, 6.914, 10.373], [6.416, 6.373, 8.839], [4.412, 10.348, 8.188], [3.906, 3.559, 7.708], [4.159, 0.345, 6.651], [7.51, 1.057, 11.199], [6.561, 7.465, 14.834], [9.396, 4.462, 6.949], [3.269, 3.708, 12.555], [1.65, 10.472, 13.125], [6.806, 7.455, 6.343], [1.114, 6.364, 7.237], [6.284, 1.548, 8.722], [2.072, 2.208, 8.825], [2.573, 7.153, 5.207], [4.028, 4.717, 8.829], [5.128, 5.672, 8.176], [10.361, 3.12, 10.286], [10.17, 8.358, 9.479], [6.64, 1.864, 7.157], [7.368, 5.939, 6.087], [6.026, 1.028, 13.383], [0.725, 0.711, 12.123], [0.556, 5.145, 11.696], [8.515, 10.262, 11.356], [9.496, 8.738, 6.415], [3.752, 9.564, 5.759], [1.523, 3.654, 6.715], [2.182, 3.112, 13.593], [0.608, 1.931, 9.456], [4.481, 4.129, 10.233], [0.493, 5.216, 5.019], [2.046, 7.178, 12.053], [6.892, 3.44, 6.88], [9.295, 3.546, 12.847], [9.544, 8.254, 7.976], [1.056, 6.641, 5.645], [10.018, 7.302, 10.727], [9.327, 9.668, 10.044], [0.924, 0.719, 10.497], [3.296, 7.754, 7.624], [2.926, 1.389, 6.498], [8.011, 1.134, 6.759], [9.656, 0.317, 12.36], [4.611, 4.212, 11.839], [10.473, 7.84, 5.462], [5.292, 7.533, 5.727], [9.605, 1.288, 6.731], [10.063, 10.273, 6.349], [5.379, 0.366, 9.413], [0.107, 3.94, 6.011], [7.954, 8.522, 5.872], [10.096, 2.412, 5.623], [6.272, 8.376, 11.087], [5.957, 2.069, 21.274], [5.764, 9.013, 21.351], [1.902, 3.813, 23.164], [8.621, 0.312, 24.546], [7.082, 8.722, 19.859], [4.62, 7.318, 22.97], [3.375, 0.314, 24.555], [6.036, 2.064, 23.445], [10.276, 7.27, 13.322], [5.467, 10.35, 17.493], [4.478, 0.299, 20.741], [9.872, 3.816, 22.959], [0.619, 9.07, 21.46], [9.871, 0.315, 22.963], [4.671, 2.068, 24.922], [3.192, 9.01, 20.666], [4.62, 0.318, 22.967], [0.788, 5.564, 23.445], [3.505, 8.659, 14.037], [5.007, 6.17, 16.646], [6.592, 1.734, 17.519], [9.869, 7.316, 22.96], [1.901, 7.316, 23.165], [1.119, 0.031, 19.304], [9.919, 2.067, 24.919], [7.479, 9.065, 24.969], [7.478, 5.56, 24.974], [4.2, 7.131, 20.782], [6.035, 9.064, 23.447], [4.77, 0.707, 15.826], [6.259, 0.213, 19.527], [2.228, 2.065, 24.981], [6.858, 5.496, 19.524], [10.241, 0.332, 20.801], [3.263, 5.403, 20.748], [2.229, 9.065, 24.98], [5.681, 7.208, 19.44], [3.373, 7.315, 24.557], [7.15, 0.314, 23.154], [4.621, 3.822, 22.97], [1.9, 0.315, 23.167], [8.211, 6.939, 20.167], [0.788, 2.064, 23.449], [8.909, 1.675, 20.049], [6.559, 1.659, 15.419], [5.795, 5.52, 21.345], [9.92, 9.061, 24.92], [8.624, 7.311, 24.546], [4.364, 3.755, 20.893], [7.477, 2.062, 24.968], [7.038, 2.203, 19.503], [10.061, 7.475, 20.791], [0.787, 9.064, 23.448], [3.145, 7.0, 16.732], [7.151, 3.814, 23.155], [1.081, 6.858, 16.168], [0.591, 2.096, 21.397], [8.868, 9.358, 20.415], [7.147, 7.312, 23.162], [3.373, 3.814, 24.556], [9.919, 5.562, 24.917], [8.624, 3.812, 24.544], [0.196, 5.576, 21.249], [10.42, 1.963, 14.988], [4.67, 5.565, 24.931], [2.241, 9.098, 17.083], [2.227, 5.565, 24.976], [10.02, 3.7, 20.787], [5.657, 3.808, 19.295], [3.873, 10.329, 18.732], [4.672, 9.067, 24.926], [6.033, 5.562, 23.453], [6.469, 7.286, 16.601], [1.368, 3.695, 17.548], [0.849, 3.758, 19.264], [0.112, 9.141, 15.202], [8.217, 4.048, 19.945], [10.144, 7.426, 15.249], [9.503, 5.455, 14.9], [7.285, 5.959, 17.596], [3.239, 7.393, 18.705], [4.868, 8.579, 16.479], [2.169, 9.084, 18.906], [1.892, 2.073, 17.16], [7.188, 10.396, 15.544], [3.467, 1.994, 20.647], [4.7, 5.78, 12.292], [5.586, 9.469, 14.282], [10.337, 3.934, 16.695], [8.678, 7.589, 16.224], [3.574, 7.146, 13.067], [0.773, 7.901, 19.21], [5.122, 8.303, 12.239], [6.011, 9.46, 9.916], [2.589, 4.98, 17.23], [1.125, 4.162, 14.189], [9.674, 3.638, 14.759], [7.956, 3.146, 15.149], [1.599, 0.435, 15.302], [3.24, 6.209, 14.501], [6.913, 8.801, 17.809]]}, "structure_after_r2SCAN": {"cell_angstrom": [10.5, 10.5, 30.0], "elements": "Si Si O O Si O Si O Si Si O O O O O O Si O O Si O O Si O O O O O Si O O O O Si O O Si Si O O Si O Si Si O O Si Si O O O O O O Si O O O O O O O Si O O Si O Si Si O O Si O O O Hf Hf O Hf Hf O Hf Hf O O O O O O Hf O O O O O O O O O Hf Hf O O O Hf Hf O O O Hf O O O O Hf O Hf O O Hf Hf O Hf Hf Hf Hf O O O O O Hf O Hf O O O O O Hf O O O Hf W W O O O W O O O O W O O O O Y O O W O O O O O W O Y O O", "tags": "10101111000111100010000110110000000110011110001110101001110001100001000111221222111212212211122122212112111212222121112212112121112222112121112211111111111111111111111111111", "positions_angstrom": [[10.577, 3.438, 11.833], [3.743, 7.962, 6.059], [7.511, 8.949, 11.96], [6.683, 7.696, 7.954], [0.394, 6.52, 11.938], [1.285, 8.056, 9.23], [6.116, 1.508, 11.91], [2.713, 5.643, 9.148], [7.82, 4.75, 7.112], [2.595, 2.684, 7.389], [5.491, 1.182, 6.226], [1.194, 2.194, 12.29], [5.932, 3.129, 12.112], [3.017, 1.651, 14.317], [4.944, 1.022, 10.838], [7.615, 5.301, 8.631], [2.109, 6.927, 8.369], [10.08, 1.79, 8.225], [6.434, 6.886, 10.368], [6.416, 6.373, 8.839], [4.412, 10.348, 8.188], [3.906, 3.559, 7.708], [4.159, 0.345, 6.651], [7.524, 0.972, 11.208], [6.765, 7.016, 14.725], [9.396, 4.462, 6.949], [3.327, 3.566, 12.517], [1.703, 10.15, 12.895], [6.806, 7.455, 6.343], [1.114, 6.364, 7.237], [6.284, 1.548, 8.722], [2.072, 2.208, 8.825], [2.573, 7.153, 5.207], [4.028, 4.717, 8.829], [5.128, 5.672, 8.176], [10.355, 2.975, 10.318], [10.158, 8.257, 9.49], [6.64, 1.864, 7.157], [7.368, 5.939, 6.087], [6.054, 0.838, 13.381], [0.767, 0.514, 12.013], [0.613, 4.939, 11.721], [8.5, 10.169, 11.391], [9.496, 8.738, 6.415], [3.752, 9.564, 5.759], [1.523, 3.654, 6.715], [2.325, 2.798, 13.526], [0.621, 1.852, 9.438], [4.512, 4.093, 10.212], [0.493, 5.216, 5.019], [1.998, 7.056, 12.028], [6.892, 3.44, 6.88], [9.404, 3.217, 12.887], [9.544, 8.254, 7.976], [1.056, 6.641, 5.645], [10.04, 7.116, 10.679], [9.266, 9.5, 10.1], [0.898, 0.555, 10.376], [3.296, 7.754, 7.624], [2.926, 1.389, 6.498], [8.011, 1.134, 6.759], [9.694, 0.205, 12.336], [4.658, 4.11, 11.821], [10.473, 7.84, 5.462], [5.292, 7.533, 5.727], [9.605, 1.288, 6.731], [10.063, 10.273, 6.349], [5.393, 0.349, 9.409], [0.107, 3.94, 6.011], [7.954, 8.522, 5.872], [10.096, 2.412, 5.623], [6.251, 8.341, 11.059], [6.159, 1.401, 21.197], [5.961, 8.304, 21.251], [2.08, 3.106, 23.072], [8.8, -0.395, 24.453], [7.261, 8.061, 19.739], [4.799, 6.611, 22.878], [3.553, -0.393, 24.463], [6.214, 1.357, 23.353], [10.191, 6.905, 13.311], [5.587, 9.764, 17.438], [4.668, -0.372, 20.673], [10.051, 3.109, 22.867], [0.795, 8.366, 21.367], [10.05, -0.392, 22.871], [4.849, 1.36, 24.829], [3.385, 8.338, 20.615], [4.799, -0.389, 22.875], [0.967, 4.857, 23.353], [3.556, 8.505, 14.014], [5.127, 5.608, 16.43], [6.73, 1.134, 17.485], [10.048, 6.608, 22.868], [2.08, 6.609, 23.073], [1.289, -0.645, 19.231], [10.098, 1.36, 24.827], [7.658, 8.358, 24.877], [7.657, 4.853, 24.882], [4.417, 6.449, 20.689], [6.214, 8.357, 23.355], [4.906, 0.154, 15.77], [6.435, -0.441, 19.454], [2.407, 1.357, 24.888], [7.06, 4.837, 19.361], [10.406, -0.366, 20.721], [3.463, 4.725, 20.67], [2.408, 8.358, 24.888], [5.874, 6.538, 19.311], [3.552, 6.607, 24.465], [7.329, -0.393, 23.062], [4.799, 3.115, 22.878], [2.079, -0.393, 23.075], [8.393, 6.266, 20.022], [0.966, 1.357, 23.357], [9.094, 1.01, 19.99], [6.68, 1.235, 15.419], [6.004, 4.844, 21.227], [10.098, 8.353, 24.828], [8.803, 6.604, 24.454], [4.569, 3.093, 20.801], [7.656, 1.355, 24.876], [7.231, 1.554, 19.445], [10.229, 6.77, 20.697], [0.966, 8.356, 23.356], [3.247, 6.379, 16.696], [7.33, 3.107, 23.063], [1.189, 6.266, 16.206], [0.771, 1.389, 21.313], [9.036, 8.665, 20.347], [7.326, 6.605, 23.069], [3.552, 3.107, 24.464], [10.098, 4.854, 24.824], [8.802, 3.104, 24.452], [0.364, 4.87, 21.15], [10.653, 1.525, 14.846], [4.849, 4.858, 24.839], [2.437, 8.403, 17.077], [2.406, 4.858, 24.884], [10.207, 2.989, 20.696], [5.849, 3.152, 19.196], [4.039, 9.676, 18.683], [4.851, 8.36, 24.834], [6.212, 4.855, 23.36], [6.581, 6.73, 16.466], [1.564, 3.05, 17.484], [1.104, 3.037, 19.212], [0.474, 8.615, 15.167], [8.423, 3.382, 19.795], [10.318, 6.953, 15.255], [9.671, 4.988, 14.959], [7.427, 5.384, 17.421], [3.434, 6.713, 18.675], [5.028, 8.034, 16.366], [2.337, 8.402, 18.884], [2.1, 1.458, 16.998], [7.39, 10.006, 15.358], [3.677, 1.326, 20.572], [4.728, 5.681, 12.283], [5.783, 9.092, 14.212], [10.494, 3.338, 16.716], [8.877, 7.193, 16.217], [3.546, 7.016, 13.015], [0.947, 7.198, 19.127], [5.062, 8.208, 12.149], [6.038, 9.436, 9.892], [2.77, 4.342, 17.142], [1.268, 3.78, 14.221], [9.837, 3.173, 14.782], [8.133, 2.661, 15.202], [1.915, -0.056, 15.076], [3.214, 6.03, 14.417], [7.043, 8.223, 17.697]]}, "run_times": ["melt and quench of 2 cells with the learned potential PET-MAD, 64 runs (173 atoms): 2,105 to 6,368 s each on 4 vCPUs (AMD EPYC, Intel Xeon).", "r²SCAN relaxation, 128 runs (173 atoms): 142 to 796 s each on 16 vCPUs (AMD EPYC, Intel Xeon).", "HSE06 single point, 4 runs (173 atoms): 520 to 941 s each on 16 vCPUs (AMD EPYC, Intel Xeon)."]}